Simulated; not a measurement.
{"formula": "CrFe5Ir6", "space_group": "Immm", "property": "magnetic moments under pressure", "method": {"name": "r²SCAN, from cells of slightly less and more volume with the shape and atoms relaxed, at 0 K", "program": "dft", "known_error": "In our tests of r²SCAN on three strongly magnetic metals, the net moment's fall with pressure was within 12% of the measured one in two of them, but three times too small in YFe₂, and in 29 crystals whose d ln m/d ln V was 1 or more, another meta-GGA found no magnetic order in half, and typically differed by a factor of two in the rest."}, "notes": ["The values leave out spin–orbit coupling.", "The remaining notes are on the crystal's structure and ground state.", "r²SCAN puts the magnetic metals Cr, Fe and Co too low in energy beside many of their compounds, so one that has been made can seem unstable, most of all where that element is among its competing phases.", "r²SCAN can give a metal moments that are too large, or that the real one lacks, and can choose the wrong order."], "caution": "The crystal's structure or ground state is in some doubt; see the notes after the results.", "values": {"log_moment_slope_with_log_volume": 0.77, "hydrostatic_bulk_modulus_GPa": 247}, "structure": {"cell": {"a": 3.953, "b": 6.877, "c": 11.83}, "sites": [["Cr", "2a", 0, 0, 0], ["Fe", "2d", 0.5, 0, 0.5], ["Fe", "4i", 0, 0, 0.33], ["Fe", "4j", 0.5, 0, 0.1618], ["Ir", "4h", 0, 0.2462, 0.5], ["Ir", "8l", 0, 0.253, 0.167]], "relaxed_in": "r²SCAN", "starting_structure": "a calculated one from the Alexandria database"}, "ground_state": {"method": "r²SCAN", "program": "dft", "energy_above_hull_meV_per_atom": 28, "magnetic_order": "antiferromagnetic"}, "notes_on_the_results": {"notes": ["With 2% less and more volume (steps of 0.02 in ln V), and the shape and atoms relaxed, in the same magnetic order, the pressure changes by +5.16 and −4.71 GPa, which is a bulk modulus of 247 GPa. Each 1% of volume changes a by 0.38%, b by 0.23% and c by 0.39%.", "The integral of the spin density's size, which is 1.73 μB per atom, changes by −1.58% when squeezed and by +1.50% when stretched, so d ln m/d ln V is 0.77.", "The remaining notes are on the crystal's structure and ground state.", "In its magnetic order, a distortion shifts atoms by up to 0.06 Å, which is averaged out in the structure that is given."]}, "run_times": {"this_property": ["r²SCAN relaxation in a fixed cell, 7 runs (24 atoms, 294 k-points, spin-polarised): from 1.7 min (1 step) to 4.8 min (6 steps) on 16 vCPUs, summing to 19 min."]}}